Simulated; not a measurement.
{"formula": "LaCu4P3", "space_group": "P4/nmm", "property": "Seebeck coefficient against doping and temperature", "of": {"carriers": "holes"}, "method": {"name": "Boltzmann equation at a constant relaxation time, on HSE06's bands with spin–orbit coupling, as our own script fitted them to its levels and r²SCAN's", "program": "The DFT code and BoltzTraP2 26.3.1", "known_error": "In our tests on five undoped semimetals at 300 K, it had the wrong sign in two, and missed the measured coefficients by 8 to 79 μV/K, while it gave another, Fe₂VAl, a false gap of about 1 eV. In later tests with the DFT code on ScAs and WSi₂, whose bands overlap by over 1 eV, it had the right signs, and missed their small coefficients by up to 7 μV/K. Our only test on a doped crystal whose bands overlap by over 0.1 eV in r²SCAN was Cu₃SbSe₄, which is really a semiconductor, and there it missed measured coefficients by up to 370 μV/K."}, "notes": ["Each mass is that of one parabolic band with as many holes and the same conductivity or Seebeck coefficient. Those are of the holes alone, and count the undoped crystal's own among them.", "The values without an axis are for grains of all orientations side by side.", "While one sign of carrier conducts, the coefficient depends on how the relaxation time changes with energy, and not on its length. The second set of values has scattering in proportion to the density of states, which in doped crystals missed measurements by more, nearly always falling short, and sometimes had the wrong sign. Among undoped semimetals it had the measured sign in CoSi, NbP, NbAs, TaAs and ScAs, but on r²SCAN's bands not in Fe₂VAl.", "Doping only moves the Fermi level in the static crystal's bands, which is crude at 10²¹ per cm³. Phonon drag and polarons are left out, and whether the crystal can be so doped or so heated isn't calculated."], "caution": "Some of these results are doubtful; see the notes after them.", "values": {"seebeck_coefficient_microvolt_per_K": null}, "structure": {"origin_choice": 2, "cell": {"a": 5.799, "c": 7.311}, "sites": [["La", "2c", 0.25, 0.25, 0.025], ["Cu", "8j", 0.0228, 0.0228, 0.6725], ["P", "2c", 0.25, 0.25, 0.4703], ["P", "4f", 0.75, 0.25, 0.1562]], "relaxed_in": "r²SCAN", "starting_structure": "a measured one from the Crystallography Open Database"}, "ground_state": {"method": "r²SCAN", "program": "dft", "energy_above_hull_meV_per_atom": 11, "magnetic_order": "none"}, "notes_on_the_results": {"notes": ["The fit to HSE06's levels misses by more than our check allows. The interpolation misses further points by about 22 meV, which is more than our check allows. So the figures are only a guide, and aren't counted as this crystal's values.", "The bands are r²SCAN's, corrected by a fit to HSE06's own levels at 60 k-points. Near the edges the fit misses a point that is left out of it by about 34 meV, on average.", "The bands have an overlap of 1.19 eV, against an overlap of 0.92 eV in r²SCAN with spin–orbit coupling. A narrow gap or an overlap can change much with the method, and these results with it. HSE06 was made self-consistent on a thin k-mesh, which can widen a narrow gap by about 0.05 eV. HSE06 places f bands only roughly, so these results would be unreliable if the narrow f bands of La lay near a band edge, which this calculation doesn't tell.", "Within 0.3 eV of their top, the valence bands have maxima at a point near k = (0.06, 0, 0.4) (2 valleys), at a point near k = (0.08, 0.04, 0.5) (4 valleys, 0.01 eV lower) and at a point near k = (0.26, 0.24, 0.5) (4 valleys, 0.27 eV lower). Here k is in the reciprocal axes of the conventional cell. Near the valence band's top the fit misses one of HSE06's own levels by 38 meV, so a valley there may be only the fit's, and the holes' masses and coefficients may be well off. Near the conduction band's bottom the fit misses one of HSE06's own levels by 40 meV. Valleys with a barrier of under 15 meV between them count as one.", "BoltzTraP2 interpolated the bands from 654 k-points that symmetry leaves distinct, and misses further points in and around the overlap by about 22 meV.", "If the real crystal has a gap, even HSE06 may leave it too narrow or closed, since the structure was relaxed without one, which can move the bonds that set it.", "The undoped crystal's own electrons and holes change the coefficient by 10 μV/K or more up to 10²¹ per cm³ at 300 K, up to 10²¹ at 600 K and up to 10²¹ at 900 K, and the second set's often at heavier doping and lower temperature too. Those values hang on the overlap, and on giving electrons and holes the same relaxation time.", "The undoped values hang on the overlap, and the coefficient above all on the assumption that electrons and holes have the same relaxation time. At 300, 600 and 900 K the two sets disagree even in its sign, so the bands alone don't settle it.", "The highest power factor is sought among the dopings of 10¹⁷ to 10²¹ per cm³ that give the coefficient the carriers' own sign, and leave the Fermi level within 0.5 eV of the overlap. At 900 K it is still rising at one of those limits. At 300, 600 and 900 K its coefficient is under 100 μV/K in size, so the carriers' own conduction of heat would leave a poor thermoelectric."]}, "run_times": {"this_property": ["r²SCAN+SOC single point with band energies, 16 runs (16 atoms, 200 k-points): from 26 s (bands at 6 k-points) to 63 s (bands at 66 k-points) on 16 vCPUs (AMD EPYC), summing to 13 min.", "Gaussian-process model of a hybrid's correction to the bands, 5 runs: 2 s each on 4 vCPUs (AMD EPYC), summing to 10 s.", "HSE06+SOC single point with band energies, 9 runs (16 atoms, 3×3×3 k-mesh, bands at 6 k-points, light settings): 75 s to 1.9 min each on 32 vCPUs (AMD EPYC), summing to 13 min.", "BoltzTraP2, band interpolation and Boltzmann transport (16 atoms, 14 bands, 654 irreducible k-points): 15 s on 4 vCPUs (AMD EPYC).", "BoltzTraP2, band interpolation and search for valleys (16 atoms, 14 bands, 654 irreducible k-points): 11 s on 4 vCPUs (AMD EPYC).", "Together these used 10 vCPU-hours."]}}